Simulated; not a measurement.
{"fragment": "N2H4", "formula": "H4N2", "covered_by": "(CH3)3CN*, 5 in the cell, or 2.9 a nm²", "face": "Mo(110)", "about": "Part of a network of reactions for the thermal atomic layer deposition of Mo on itself. The slab was cut from the crystal at rev-vdW-DF2's lattice (a = 3.149 Å), and is 6.7 Å thick, with its lowest 50% of atoms held. In rev-vdW-DF2's tests of this slab with Cl, CO and an adatom, a finer k-mesh than the energies' moved an energy of adsorption by up to 0.03 eV (1.5%), a wider cell (where the site was the same) by 0.02 eV (0.8%), and more held layers by 0.02 eV (0.9%), where the percentages are of those energies' mean size. ", "method": "Plane-wave PAW DFT in our DFT code. rev-vdW-DF2 made the structures and vibrations, from starts that learned potentials proposed, and r²SCAN+rVV10, optB88-vdW and RPBE are single points on those structures. optB88-vdW is close kin to rev-vdW-DF2, so their agreement shows little. RPBE has no dispersion, so it binds large fragments too weakly, to the slab and to each other. A star marks what is adsorbed. Energies are electronic, with no zero-point energy unless they say so. PET-MAD ran with D3 dispersion. The slab is Mo100, with its lowest 50 atoms held, in a cell of 1.75 nm² by 25 Å, with a dipole correction. Its k-mesh is 2×2 shifted for structures and 3×3 for energies, which are extrapolated from a Gaussian smearing of 0.2 eV. Each energy had a search for lower electronic states. rev-vdW-DF2's also tested for a magnet, and the other methods have spin only where it found one. In a bond or a structure the slab's atoms are marked (s) and the layer's (l), and z is from the slab's highest atom under the layer alone. Atoms count as bonded within 1.22 times the sum of their covalent radii plus 0.1 Å, and hollows of different stacking aren't told apart. Wavenumbers are with the slab held still, so by the reduced mass the stretch of a bond to one of its atoms is too low, by up to about half where that atom is much the lighter. The layer is held still too, so the stretch of a heavy atom's bond to one of its light atoms can be several times too low. The layer's copies are spectators, and whatever the equation names is added to them. Every structure has that same count, which stay whole on the slab but are arranged anew, and its energy is taken against the layer alone, as its own search arranged it, which needn't be the lowest way. What is added can squeeze the spectators into the rest of a small cell, which can cost more than on a wide face at this coverage. Only a metal atom that is added, bare or in a complex, may bond to spectators, and not if one of its ligands is their like. Any other bond to one counts as another species, and so as another step. Whether such a layer would form, or last at a process's temperature, isn't tested here.", "the_layer_alone_in_rev-vdW-DF2": {"copies_by_their_bonds": {"N to 3 Mo": 5}}, "known_errors": ["Against 9 binding energies of H, O and small molecules on Ru, Rh and Ir, derived from measurements, the mean absolute error was 0.33 eV (29% of the mean size) in rev-vdW-DF2, 0.49 (43%) in r²SCAN+rVV10, 0.33 (29%) in optB88-vdW and 0.29 (25%) in RPBE. In rev-vdW-DF2, all of them were too strong. RPBE's error is mostly that of NH₃ and two alkanes, which it binds too weakly or not at all. In rev-vdW-DF2, 7 differences between them of over 0.2 eV (0.61 on average) were 25% off, and 100% had the right sign. So rev-vdW-DF2 missed our pass mark (0.2 eV and 25%, with differences under 50% off and 85% right in sign). Trends between faces are barely tested. No measured case had a halogen, a precursor or a large ligand, or was on Mo or a compound.", "That check is of clean faces. Among spectators only two values were checked, water's binding among O on Ru and CO's barrier to burning among O on Rh (with 0.44 of a layer, against the measured 0.5), and the mean absolute error was 0.18 eV (20% of the mean size) in rev-vdW-DF2, 0.33 (37%) in r²SCAN+rVV10, 0.18 (21%) in optB88-vdW and 0.27 (30%) in RPBE. These are too few for a pass.", "A lower arrangement may exist. A fragment that is no step's reactant has seldom had such a start.", "Of 161 random states and tops on covered faces, a search twice as long from another seed found one lower by over 0.1 eV for 29 (18%), by 1.12 eV at most, and only a higher one for 25. It found one for 1 of the 2 that had none.", "In 14 random cases with no spin in the narrower cells, VASP's r²SCAN+rVV10 gave the saddles' heights over their two ends within 0.008 eV of this program's on average (1.0% of their mean size), and 0.04 eV at worst."], "search": "The learned potential PET-MAD relaxed 73 starts, and then 32 changes to the lowest. Another learned potential relaxed the lowest again. DFT relaxed 5 of the proposed structures. The given state is from one that was taken from the path of a step.", "reaction": "N2H4(g) → N2H4*", "its_energy_eV": {"covered": {"rev-vdW-DF2": -1.15, "r²SCAN+rVV10": -1.22, "optB88-vdW": -1.16, "RPBE": 0.0, "range": "1.22 eV, 138% of their mean size (0.07 eV without RPBE)", "signs": "too near zero to tell"}, "clean": {"rev-vdW-DF2": -1.73, "r²SCAN+rVV10": -1.88, "optB88-vdW": -1.71, "RPBE": -0.91}}, "rise_from_the_clean_face_eV": {"rev-vdW-DF2": 0.59, "r²SCAN+rVV10": 0.66, "optB88-vdW": 0.55, "RPBE": 0.91, "range": "0.36 eV, 53% of their mean size (0.11 eV without RPBE)", "signs": "agree"}, "in_rev-vdW-DF2": {"bonded": "N to 1 Mo (×2)", "bonded_on_the_clean_face": "N to 1 Mo (×2)", "bonds_to_the_slab_Å": {"N1–Mo(s)": [2.29], "N4–Mo(s)": [2.28]}, "own_bonds_Å": {"N1–H2": 1.03, "N1–H3": 1.03, "N1–N4": 1.46, "N4–H5": 1.03, "N4–H6": 1.02}, "bader_charge_e": 0.03, "bader_charges_e": {"N1": -0.74, "H2": 0.38, "H3": 0.37, "N4": -0.76, "H5": 0.38, "H6": 0.4}, "work_function_eV": {"the_layer_alone": 3.5, "with_it": 3.12}, "wavenumbers_cm-1": "125 181 202 313 363 427 433 892 1024 1057 1158 1338 1517 1536 3213 3300 3318 3384", "to_the_nearest_spectators_Å": ["H5–H(l) 1.81", "H6–H(l) 1.83", "H2–H(l) 2.10"], "structure_Å": "N1 0.00 0.00 2.14; H2 0.19 -1.00 2.34; H3 0.45 0.59 2.86; N4 -1.45 0.17 2.14; H5 -1.88 -0.43 2.86; H6 -1.64 1.15 2.37; Mo(s) 0.63 0.01 -0.05; Mo(s) -2.16 0.09 -0.02; H(l) -2.95 -1.80 3.36; H(l) -1.44 2.70 3.32; H(l) 2.13 -1.38 3.03"}, "notes": ["Some of the clean face's values are from a cell of another width."], "run_times": ["a search for a fragment's layers with the learned potential PET-MAD (226 atoms): 4,236 s on 16 vCPUs (AMD EPYC).", "anneals by molecular dynamics, and relaxations with a learned potential, and not DFT (170 atoms): 142 s on one shared H100.", "relaxations with a learned potential, and not DFT, 2 runs (170 to 176 atoms): 2 to 3 s each on one shared H100.", "rev-vdW-DF2 relaxation of a slab in our DFT code, 9 runs (170 to 176 atoms): 277 to 772 s each on 16 vCPUs (AMD EPYC, Intel Xeon).", "a run of our DFT code that needed more memory, 2 runs (170 to 176 atoms): 297 to 904 s each on 16 vCPUs (AMD EPYC, Intel Xeon).", "rev-vdW-DF2 single point on a slab in our DFT code, with a search for lower electronic states, 2 runs (170 to 176 atoms): 303 to 304 s each on 32 vCPUs (AMD EPYC).", "a search for a fragment's poses with the learned potential PET-MAD (106 atoms): 119 s on 16 vCPUs (AMD EPYC).", "a search for a fragment's poses among spectators with the learned potential PET-MAD (176 atoms): 692 s on 16 vCPUs (AMD EPYC).", "r²SCAN+rVV10 single point on a slab in our DFT code, with a search for lower electronic states, 2 runs (170 to 176 atoms): 345 to 410 s each on 16 vCPUs (AMD EPYC, Intel Xeon).", "optB88-vdW single point on a slab in our DFT code, with a search for lower electronic states, 2 runs (170 to 176 atoms): 108 to 275 s each on 16 vCPUs (AMD EPYC, Intel Xeon).", "RPBE single point on a slab in our DFT code, with a search for lower electronic states, 2 runs (170 to 176 atoms): 95 to 116 s each on 16 vCPUs (AMD EPYC).", "rev-vdW-DF2 single point on a slab in our DFT code, with a search for lower electronic states (170 atoms): 82 s on 16 vCPUs (AMD EPYC).", "rev-vdW-DF2 force constants of an adsorbate by finite differences in our DFT code (176 atoms): 4,191 s on 16 vCPUs (Intel Xeon)."]}